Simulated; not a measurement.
{"formula": "Mg14MnFeO16", "space_group": "Pmmm", "property": "electric field gradients and quadrupole couplings", "method": {"name": "r²SCAN+U (U = 1.7 eV on Mn and 2.5 eV on Fe)", "program": "dft", "known_error": "In our tests on 74 crystals, none a known magnet or with a U, 83 quadrupole couplings lay typically 10% from the measured ones, but small ones can be far off, and in four salts with nearly degenerate d orbitals Fe's Mössbauer splittings were mostly 1.6 to 3 times too large."}, "notes": ["The gradients are for atoms at rest. Vzz is the tensor's principal value of largest size. A coupling is the size of eQVzz/h, for the isotope's tabulated quadrupole moment Q (Stone, IAEA, INDC(NDS)-0833, 2021). A site's number counts its element's sites in the structure's order.", "The gradients are those of the magnetic state, whose order, uneven filling of the orbitals or slight distortion can give a site a gradient or an asymmetry that the structure's symmetry forbids. Where it makes a site's atoms differ, the largest is given. An NQR line leaves out the hyperfine field of that order, which would split it.", "The remaining notes are on the crystal's structure and ground state.", "In our tests on oxides, the gap in r²SCAN with a U missed measured ones by 0.5 eV on average, and was about as often too wide as too narrow.", "r²SCAN+U can choose the wrong magnetic order, or give one to a crystal that really has none."], "caution": "Some of these results are doubtful; see the notes after them.", "values": {"sites": {"Mg1": {"Vzz_1e21_V_per_m2": -0.62, "asymmetry": 0.41, "isotope": "25Mg", "quadrupole_coupling_size_MHz": 2.99, "highest_NQR_line_MHz": 0.87}, "Mg2": {"Vzz_1e21_V_per_m2": -0.84, "asymmetry": 0.06, "isotope": "25Mg", "quadrupole_coupling_size_MHz": 4.03, "highest_NQR_line_MHz": 1.21}, "Mg3": {"Vzz_1e21_V_per_m2": -0.23, "asymmetry": 0.86, "isotope": "25Mg", "quadrupole_coupling_size_MHz": 1.11, "highest_NQR_line_MHz": 0.301}, "Mg4": {"Vzz_1e21_V_per_m2": 0.25, "asymmetry": 0.35, "isotope": "25Mg", "quadrupole_coupling_size_MHz": 1.22, "highest_NQR_line_MHz": 0.358}, "Mg5": {"Vzz_1e21_V_per_m2": -0.21, "asymmetry": 0.02, "isotope": "25Mg", "quadrupole_coupling_size_MHz": 1.0, "highest_NQR_line_MHz": 0.301}, "Mg6": {"Vzz_1e21_V_per_m2": -0.049, "asymmetry": 0.45, "isotope": "25Mg", "quadrupole_coupling_size_MHz": 0.238, "highest_NQR_line_MHz": 0.069}, "Mg7": {"Vzz_1e21_V_per_m2": -0.164, "asymmetry": 0.47, "isotope": "25Mg", "quadrupole_coupling_size_MHz": 0.791, "highest_NQR_line_MHz": 0.228}, "Mn": {"Vzz_1e21_V_per_m2": -1.74, "asymmetry": 0.02, "Vzz_axis": "along a (towards a neighbouring O)", "isotope": "55Mn", "quadrupole_coupling_size_MHz": 13.9, "highest_NQR_line_MHz": 4.18}, "Fe": {"Vzz_1e21_V_per_m2": 16.9, "asymmetry": 0.19}, "O1": {"Vzz_1e21_V_per_m2": 0.27, "asymmetry": 0.74, "isotope": "17O", "quadrupole_coupling_size_MHz": 0.17, "highest_NQR_line_MHz": 0.047}, "O2": {"Vzz_1e21_V_per_m2": 1.19, "asymmetry": 0.02, "isotope": "17O", "quadrupole_coupling_size_MHz": 0.736, "highest_NQR_line_MHz": 0.221}, "O3": {"Vzz_1e21_V_per_m2": 0.35, "asymmetry": 0.9, "isotope": "17O", "quadrupole_coupling_size_MHz": 0.215, "highest_NQR_line_MHz": 0.058}, "O4": {"Vzz_1e21_V_per_m2": 2.24, "asymmetry": 0.63, "isotope": "17O", "quadrupole_coupling_size_MHz": 1.39, "highest_NQR_line_MHz": 0.391}, "O5": {"Vzz_1e21_V_per_m2": 0.41, "asymmetry": 0.85, "isotope": "17O", "quadrupole_coupling_size_MHz": 0.253, "highest_NQR_line_MHz": 0.069}, "O6": {"Vzz_1e21_V_per_m2": 1.66, "asymmetry": 0.23, "isotope": "17O", "quadrupole_coupling_size_MHz": 1.03, "highest_NQR_line_MHz": 0.305}, "O7": {"Vzz_1e21_V_per_m2": 0.34, "asymmetry": 0.29, "isotope": "17O", "quadrupole_coupling_size_MHz": 0.212, "highest_NQR_line_MHz": 0.062}, "O8": {"Vzz_1e21_V_per_m2": -0.63, "asymmetry": 0.98, "isotope": "17O", "quadrupole_coupling_size_MHz": 0.393, "highest_NQR_line_MHz": 0.104}, "O9": {"Vzz_1e21_V_per_m2": -0.134, "asymmetry": 0.02, "isotope": "17O", "quadrupole_coupling_size_MHz": 0.083, "highest_NQR_line_MHz": 0.025}}}, "structure": {"cell": {"a": 4.243, "b": 8.442, "c": 8.485}, "sites": [["Mg", "1a", 0, 0, 0], ["Mg", "1e", 0, 0.5, 0], ["Mg", "2o", 0.5, 0.2507, 0], ["Mg", "2p", 0.5, 0.2521, 0.5], ["Mg", "2s", 0.5, 0, 0.2476], ["Mg", "2t", 0.5, 0.5, 0.2501], ["Mg", "4u", 0, 0.2513, 0.2473], ["Mn", "1c", 0, 0, 0.5], ["Fe", "1g", 0, 0.5, 0.5], ["O", "1b", 0.5, 0, 0], ["O", "1d", 0.5, 0, 0.5], ["O", "1f", 0.5, 0.5, 0], ["O", "1h", 0.5, 0.5, 0.5], ["O", "2m", 0, 0.2497, 0], ["O", "2n", 0, 0.2558, 0.5], ["O", "2q", 0, 0, 0.2427], ["O", "2r", 0, 0.5, 0.2415], ["O", "4v", 0.5, 0.2496, 0.251]], "relaxed_in": "r²SCAN+U (U = 1.7 eV on Mn and 2.5 eV on Fe)", "starting_structure": "a calculated one from the Materials Project"}, "ground_state": {"method": "r²SCAN+U", "program": "dft", "energy_above_hull_meV_per_atom": 13, "magnetic_order": "antiferromagnetic"}, "notes_on_the_results": {"notes": ["By Löwdin's projections, Mn's d orbitals hold 5.32 electrons, and dxy + dx²−y² − (dxz + dyz)/2 − dz² is −0.01, with z along the axis of Vzz. These counts move charge from anions to cations, so they compare only between sites with like neighbours, and to about 0.03 electron. A positive imbalance makes Vzz more positive, but uneven p orbitals, which aren't counted, often outweigh it.", "Where the asymmetry is near 1, Vzz's sign and axis say little.", "The remaining notes are on the crystal's structure and ground state.", "The lowest calculated mixture of competing phases rests on the fitted energy of Fe, with which that metal's compounds are usually off by 0.1 eV for each of its atoms, and seldom by over 0.3. Alloys and other metal-rich compounds of Fe are left out in r²SCAN+U, and one of them might lower the mixture.", "The electrons with a U may settle in several states, and this is the lowest that a search found in this cell."]}, "run_times": {"this_property": ["r²SCAN+U single point with electric field gradients (64 atoms, 72 k-points, spin-polarised): 44 s on 16 vCPUs (AMD EPYC).", "r²SCAN+U single point (64 atoms, 72 k-points, spin-polarised): 68 s on 16 vCPUs (AMD EPYC).", "Together these used 30 vCPU-minutes."]}}